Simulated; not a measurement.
{"formula": "Fr3PaF8", "space_group": "I4/mmm", "property": "relaxed structure and formation energy", "method": {"name": "r²SCAN", "program": "dft", "known_error": "On compounds of Pa to Cm in our tests, with or without rVV10, it missed over 50 measured formation enthalpies by 0.07 to 0.08 eV per atom and 147 volumes by 2.2% on average."}, "notes": ["A learned potential took the relaxation's first steps, and DFT finished it. No distortion of lower symmetry was looked for, except any that an order of spins or orbitals brings, so the crystal may be unstable against one.", "The values with spin–orbit coupling rest on a further run, with no atom moved. All the others leave it out. With Pa to Cm we haven't tested the coupling's effect on the formation energy against measurement, and it can differ much between functionals and between programs.", "The hull is built from a list of measured and predicted phases of these elements, in the same method. Most of those were relaxed by a learned potential and then loosely by DFT, which in a few left the potential's cell as it was.", "A label such as Fr1 counts that element's sites, in the structure's order.", "Our list of phases has no other structure of this formula, so none was compared.", "Nearly all the compounds of Fr from which the hull is built are copies of like elements' compounds, so a missing competing phase is likelier than usual.", "Few compounds of Pa have been made, so a missing competing phase is likelier than usual.", "Francium and protactinium have no stable isotopes, so this crystal is radioactive.", "Where empty 5f levels set the gap, that in r²SCAN can be far narrower than a hybrid functional's, and we haven't tested it against measurement.", "With spin–orbit coupling a gap in r²SCAN is usually too narrow, so it needn't be nearer the real one than the gap without."], "values": {"formation_energy_eV_per_atom": -3.588, "energy_above_hull_meV_per_atom": 0, "band_gap_eV": 5.06, "gap_is_direct": true, "least_direct_gap_eV": 5.06, "density_g_per_cm3": 6.19, "volume_Å3_per_atom": 23.5, "magnetic_order": "none", "formation_energy_with_spin_orbit_eV_per_atom": -3.598, "band_gap_with_spin_orbit_eV": 4.76, "least_direct_gap_with_spin_orbit_eV": 4.78, "dimensions_of_bonding": 3, "is_polar": false, "nearest_neighbours_Å": {"Pa–F": 2.22, "Fr–F": 3.09}, "neighbours": {"Fr1": "8 F at 3.13 Å", "Fr2": "8 F at 3.09 Å", "Pa": "8 F at 2.22 Å [PaF₈ cube]", "F": "1 Pa at 2.22 Å and 3 Fr (2 at 3.09 and 1 at 3.13 Å)"}, "lowest_mixture_of_other_formulas": [{"formula": "Fr2PaF7", "space_group": "C2/c", "share_of_atoms": 0.833, "formation_energy_eV_per_atom": -3.732, "structure_is_by_analogy": true}, {"formula": "FrF", "space_group": "Fm-3m", "share_of_atoms": 0.167, "formation_energy_eV_per_atom": -2.761, "structure_is_by_analogy": true}], "energy_above_that_mixture_meV_per_atom": -17}, "structure": {"cell": {"a": 6.604, "c": 12.934}, "sites": [["Fr", "2a", 0, 0, 0], ["Fr", "4d", 0, 0.5, 0.25], ["Pa", "2b", 0, 0, 0.5], ["F", "16m", 0.1939, 0.1939, 0.4009]], "relaxed_in": "r²SCAN", "before_relaxation": {"source": "a guess, made by putting other elements into another crystal's structure, with its cell estimated from like compounds, by learned potentials and a fit to DFT's volumes", "space_group": "I4/mmm", "cell": {"a": 6.583, "c": 13.036}, "sites": [["Fr", "2a", 0, 0, 0], ["Fr", "4d", 0, 0.5, 0.25], ["Pa", "2b", 0, 0, 0.5], ["F", "16m", 0.1984, 0.1984, 0.3998]]}}, "notes_on_the_results": {"notes": ["The formation energy is relative to bcc Fr (a calculated form, as the solid has never been made), tetragonal Pa and F₂ molecules.", "The relaxed crystal is itself among the listed phases, one built by analogy with a form of Na₃PaF₈.", "No moments survive from a start with parallel spins.", "The band gap is direct, at the zone-boundary point k = (0.5, 0.5, 0). The conduction bands are as low at Γ, to within 0.01 eV. Here k is in the reciprocal axes of the conventional cell."]}, "run_times": {"relaxation_and_ground_state": ["The learned potential PET-MAD, first guess at the structure, which DFT may not use (12 atoms): 10 s on 4 vCPUs (AMD EPYC).", "r²SCAN single point, 3 runs (12 atoms): from 5 s (3×3×3 k-mesh) to 23 s (32 k-points, spin-polarised) on 4 vCPUs (AMD EPYC), summing to 37 s.", "r²SCAN relaxation (12 atoms, 32 k-points, 6 steps): 25 s on 4 vCPUs (AMD EPYC).", "r²SCAN single point with band energies, 3 runs (12 atoms, 32 k-points): from 7 s (bands at 10 k-points) to 20 s (bands at 36 k-points) on 4 vCPUs, summing to 38 s.", "r²SCAN+SOC single point with band energies, 2 runs (12 atoms, 3×3×3 k-mesh): 20 s (bands at 9 k-points) and 1.7 min (with a search for the band edges over many further k-points) on 16 vCPUs (AMD EPYC).", "Together these used 40 vCPU-minutes."]}}